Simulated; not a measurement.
{"material": "TaRh₃ on O-terminated diamond(001)", "family": "contacts to diamond", "design": {"semiconductor": "diamond", "face": "(001)", "contact": "TaRh3", "termination": "O"}, "name": "TaRh₃ on O-terminated diamond(001)", "semiconductor": "diamond", "semiconductor_face": "(001)", "contact": "TaRh3", "contact_structure": "relaxed from COD 1537859", "contact_space_group": "Pm-3m", "spin": "none, so any magnetic order is left out", "terminating_element": "O", "segregated_element": null, "method": "Periodic cells of alternating semiconductor and contact, each with two interfaces and its own orientation of the contact, which takes the strain. The learned potential PET-MAD chose each cell's endings and arrangement. Our DFT code then relaxed all but the semiconductor's middle in r²SCAN (PAW, 480 eV). A barrier joins r²SCAN's Fermi level to the bulk's HSE06 band edges through the electrostatic potential in that middle, with spin–orbit coupling in the valence edge. It and the interface energy are means of the cell's two interfaces. The interface energy is against the bulk semiconductor and the strained contact, whose strain energy is the learned potential's, at the chemical potentials given, which are in the middle of any range that is left free, and against the pure element for any added atoms. That with no reservoir has each cell at the potentials that favour it least, of those that the two crystals allow. A relaxation has settled once its forces are under 0.12 eV/Å and the next step promises under 0.03 eV, or once they are under 0.35 eV/Å and two steps have gained under 0.03 eV.", "check_against_measurements": {"summary": "This method failed its comparison with measurements on such contacts. Against published hole barriers of 38 contacts on bare or terminated diamond, it was 0.62 eV off (root mean square), and 0.31 eV too high on average. The difference between two contacts or terminations was 0.66 eV off, which ties with the 0.67 eV of predicting none. Compounds and interface energies are unchecked. That comparison came before terminated faces were made to keep their order, and a rerun of most of those cases was no better. The calculated gap is 5.30 eV, against a measured 5.47 (as quoted by Baumann and Nemanich, Journal of Applied Physics 83, 2072, 1998). So these values are this method's, and aren't known to be a real contact's.", "properties": {}}, "notes": ["with one cell, the barrier is that of the arrangement found, and another search could give a different one", "the interface energy includes the added atoms' binding, against their own gas or crystal, so it can be negative", "every interface is clean and at 0 K; the search lets the outer 3 to 4 Å of each crystal mix, which for a reactive metal can take up most or all of the contact, as that may be only 11 Å thick", "the search is short and can miss the lowest arrangement, and the barriers have no image lowering or band bending", "the k-mesh is shifted to leave out the zone's centre, so states at a band's very edge aren't sampled; a negative barrier means that the Fermi level lies in the band, and its size is rough", "VASP supplied the band edges' small steps from the k-mesh to the true extrema, and the spin–orbit shift", "each face has one terminating atom for each of its outer atoms, and the search favoured arrangements that keep that layer on it under the contact"], "electron_barrier_eV": 2.96, "hole_barrier_eV": 2.34, "hse06_band_gap_eV": 5.3, "interface_energy_J_per_m2": -0.64, "interface_energy_with_no_reservoir_J_per_m2": -0.15, "values_are": "means over the cells", "cells_without_a_result": 0, "barrier_standard_error_eV": 0.52, "barrier_standard_error_is": "from the 0.52 eV by which such a contact's cells usually scatter", "chemical_potentials_against_the_elements_eV": {"C": 0.0, "Ta": -1.3, "Rh": -0.43}, "cells": [{"contact_face": "(100)", "contact_strains_percent": [-2.3, -2.3], "area_angstrom2": 57.1, "formula": "C153O18Rh40Ta16", "electron_barrier_eV": 2.96, "hole_barrier_eV": 2.34, "interface_energy_J_per_m2": -0.64, "k_mesh": [4, 4, 1], "largest_force_eV_per_angstrom": 0.321, "relaxation_settled": true, "thickest_mixed_layer_angstrom": 0.0, "contact_atoms": 56, "contact_atoms_over_3.6_angstrom_from_the_semiconductors": 40, "structure_from_the_learned_potential": {"lattice_angstrom": [[7.553, 0.0, 0.0], [0.0, 7.553, 0.0], [1.849, 3.202, 32.299]], "species": ["Rh", "Rh", "Rh", "Rh", "Rh", "Rh", "Rh", "Rh", "Rh", "Ta", "Rh", "Rh", "Ta", "Rh", "Ta", "Ta", "O", "O", "O", "O", "O", "O", "O", "O", "O", "C", "C", "C", "C", "C", "C", "C", "C", "C", "C", "C", "C", "C", "C", "C", "C", "C", "C", "C", "C", "C", "C", "C", "C", "C", "C", "C", "C", "C", "C", "C", "C", "C", "C", "C", "C", "C", "C", "C", "C", "C", "C", "C", "C", "C", "C", "C", "C", "C", "C", "C", "C", "C", "C", "C", "C", "C", "C", "C", "C", "C", "C", "C", "C", "C", "C", "C", "C", "C", "C", "C", "C", "C", "C", "C", "C", "C", "C", "C", "C", "C", "C", "C", "C", "C", "C", "C", "C", "C", "C", "C", "C", "C", "C", "C", "C", "C", "C", "C", "C", "C", "C", "C", "C", "C", "C", "C", "C", "C", "C", "C", "C", "C", "C", "C", "C", "C", "C", "C", "C", "C", "C", "C", "C", "C", "C", "C", "C", "C", "C", "C", "C", "C", "C", "C", "C", "C", "C", "C", "C", "C", "C", "C", "C", "C", "C", "C", "C", "C", "C", "C", "C", "C", "O", "O", "O", "O", "O", "O", "O", "O", "O", "Ta", "Ta", "Rh", "Ta", "Rh", "Rh", "Ta", "Rh", "Rh", "Rh", "Rh", "Rh", "Rh", "Rh", "Rh", "Rh", "Rh", "Rh", "Rh", "Rh", "Ta", "Ta", "Ta", "Ta", "Rh", "Rh", "Rh", "Rh", "Rh", "Rh", "Rh", "Rh", "Rh", "Rh", "Rh", "Rh", "Ta", "Ta", "Ta", "Ta"], "cartesian_positions_angstrom": [[3.84, 3.78, -12.325], [0.065, 0.01, -12.268], [0.054, 3.789, -12.235], [5.717, 5.666, -12.198], [5.711, 1.897, -12.177], [1.967, 1.925, -12.138], [1.976, 5.651, -12.124], [3.838, 0.004, -12.075], [5.503, 3.805, -10.349], [0.036, 2.085, -10.339], [5.91, 7.524, -10.322], [1.792, 0.022, -10.291], [0.072, 5.477, -10.275], [2.221, 3.78, -10.245], [3.804, 5.99, -9.842], [3.895, 1.627, -9.827], [2.607, 2.363, -8.411], [2.537, 5.169, -8.412], [5.041, 2.439, -8.374], [7.55, 5.146, -8.375], [0.048, 2.436, -8.323], [4.949, 5.037, -8.294], [4.122, 7.535, -8.152], [6.404, 0.006, -7.86], [1.276, 0.026, -7.84], [5.095, 7.552, -7.153], [2.119, 5.055, -7.116], [0.44, 5.06, -7.103], [2.955, 2.515, -7.096], [0.036, 2.51, -7.088], [4.616, 2.508, -7.077], [5.005, 5.029, -7.062], [7.537, 7.553, -7.033], [2.311, 0.014, -6.962], [0.065, 3.783, -6.291], [2.528, 3.784, -6.273], [5.044, 6.299, -6.266], [4.994, 3.767, -6.267], [5.001, 1.25, -6.245], [2.474, 6.298, -6.235], [2.566, 1.266, -6.226], [0.003, 1.271, -6.227], [0.046, 6.288, -6.207], [6.3, 3.781, -5.395], [3.764, 6.292, -5.365], [6.281, 1.279, -5.356], [6.304, 6.275, -5.352], [1.286, 3.739, -5.342], [1.264, 1.284, -5.33], [3.765, 3.822, -5.333], [3.781, 1.214, -5.312], [1.249, 6.318, -5.284], [6.296, 5.03, -4.464], [6.295, 2.525, -4.472], [6.296, 0.003, -4.465], [3.774, 5.049, -4.454], [3.773, 2.516, -4.454], [1.262, 2.522, -4.441], [1.264, 5.03, -4.445], [3.773, 7.54, -4.443], [1.264, 0.012, -4.43], [0.0, 0.0, -3.561], [0.0, 2.518, -3.561], [0.0, 5.036, -3.561], [2.518, 0.0, -3.561], [2.518, 2.518, -3.561], [2.518, 5.036, -3.561], [5.036, 0.0, -3.561], [5.036, 2.518, -3.561], [5.036, 5.036, -3.561], [0.0, 1.259, -2.67], [0.0, 3.777, -2.67], [0.0, 6.294, -2.67], [2.518, 1.259, -2.67], [2.518, 3.777, -2.67], [2.518, 6.294, -2.67], [5.036, 1.259, -2.67], [5.036, 3.777, -2.67], [5.036, 6.294, -2.67], [1.259, 6.294, -1.78], [1.259, 1.259, -1.78], [1.259, 3.777, -1.78], [3.777, 6.294, -1.78], [3.777, 1.259, -1.78], [3.777, 3.777, -1.78], [6.294, 6.294, -1.78], [6.294, 1.259, -1.78], [6.294, 3.777, -1.78], [1.259, 7.553, -0.89], [1.259, 2.518, -0.89], [1.259, 5.036, -0.89], [3.777, 7.553, -0.89], [3.777, 2.518, -0.89], [3.777, 5.036, -0.89], [6.294, 7.553, -0.89], [6.294, 2.518, -0.89], [6.294, 5.036, -0.89], [2.518, 5.036, 0.0], [2.518, 0.0, 0.0], [2.518, 2.518, 0.0], [5.036, 5.036, 0.0], [5.036, 0.0, 0.0], [5.036, 2.518, 0.0], [7.553, 5.036, 0.0], [7.553, 0.0, 0.0], [7.553, 2.518, 0.0], [2.518, 6.294, 0.89], [2.518, 1.259, 0.89], [2.518, 3.777, 0.89], [5.036, 6.294, 0.89], [5.036, 1.259, 0.89], [5.036, 3.777, 0.89], [7.553, 6.294, 0.89], [7.553, 1.259, 0.89], [7.553, 3.777, 0.89], [3.777, 3.777, 1.78], [3.777, 6.294, 1.78], [3.777, 1.259, 1.78], [6.294, 3.777, 1.78], [6.294, 6.294, 1.78], [6.294, 1.259, 1.78], [1.259, 3.777, 1.78], [1.259, 6.294, 1.78], [1.259, 1.259, 1.78], [3.777, 5.036, 2.67], [3.777, 7.553, 2.67], [3.777, 2.518, 2.67], [6.294, 5.036, 2.67], [6.294, 7.553, 2.67], [6.294, 2.518, 2.67], [1.259, 5.036, 2.67], [1.259, 7.553, 2.67], [1.259, 2.518, 2.67], [5.036, 2.518, 3.561], [5.036, 5.036, 3.561], [5.036, 0.0, 3.561], [7.553, 2.518, 3.561], [7.553, 5.036, 3.561], [7.553, 0.0, 3.561], [2.518, 2.518, 3.561], [2.518, 5.036, 3.561], [2.518, 0.0, 3.561], [0.012, 6.296, 4.427], [2.519, 6.298, 4.434], [7.545, 1.256, 4.44], [5.03, 6.302, 4.438], [2.515, 1.256, 4.45], [5.048, 1.254, 4.45], [7.556, 3.777, 4.462], [2.523, 3.779, 4.464], [5.026, 3.778, 4.465], [6.316, 6.289, 5.279], [1.214, 1.263, 5.314], [1.284, 6.298, 5.32], [3.738, 6.318, 5.33], [3.819, 1.249, 5.329], [1.276, 3.758, 5.349], [6.277, 3.787, 5.349], [6.294, 1.244, 5.357], [3.773, 3.778, 5.385], [6.291, 5.086, 6.206], [1.269, 5.04, 6.218], [1.26, 0.044, 6.222], [6.298, 7.511, 6.229], [1.246, 2.482, 6.239], [6.297, 2.524, 6.259], [3.77, 2.476, 6.264], [3.784, 0.01, 6.262], [3.779, 5.098, 6.285], [0.01, 7.338, 6.954], [7.558, 5.019, 7.029], [5.031, 2.483, 7.06], [2.505, 2.093, 7.069], [2.507, 5.069, 7.085], [2.513, 0.431, 7.088], [5.06, 5.48, 7.1], [5.056, 7.158, 7.111], [-0.003, 2.579, 7.148], [0.048, 6.308, 7.834], [7.552, 3.886, 7.859], [7.546, 1.609, 8.156], [5.037, 2.422, 8.291], [2.432, 5.081, 8.323], [2.438, 2.523, 8.367], [5.155, 5.026, 8.369], [5.17, 0.021, 8.41], [2.362, 0.094, 8.409], [1.632, 1.387, 9.823], [5.999, 1.285, 9.841], [3.792, 7.263, 10.237], [5.481, 5.113, 10.268], [0.028, 6.832, 10.293], [7.531, 3.402, 10.324], [2.094, 5.069, 10.337], [3.815, 3.001, 10.359], [0.013, 1.325, 12.072], [5.659, 7.018, 12.119], [1.936, 7.007, 12.13], [1.904, 3.197, 12.178], [5.678, 3.205, 12.202], [3.799, 5.093, 12.233], [0.019, 5.107, 12.268], [3.788, 1.328, 12.32], [3.804, 6.97, 14.17], [3.784, 3.227, 14.191], [0.013, 7.031, 14.144], [0.032, 3.176, 14.166], [1.881, 5.114, 14.163], [1.923, 1.314, 14.199], [5.71, 5.095, 14.183], [5.669, 1.331, 14.179], [1.91, 6.99, 16.142], [1.91, 3.214, 16.166], [5.686, 6.992, 16.147], [5.687, 3.211, 16.132], [3.798, 5.103, 16.155], [3.8, 1.325, 16.149], [0.021, 5.104, 16.13], [0.019, 1.326, 16.165], [3.778, 6.998, 18.125], [3.837, 3.208, 18.15], [0.035, 6.978, 18.107], [-0.016, 3.225, 18.132], [1.92, 5.075, 18.135], [1.902, 1.351, 18.117], [5.674, 5.118, 18.099], [5.69, 1.311, 18.118]]}, "structure_relaxed_in_r2scan": {"lattice_angstrom": [[7.553, 0.0, 0.0], [0.0, 7.553, 0.0], [1.77, 3.27, 32.086]], "species": ["Rh", "Rh", "Rh", "Rh", "Rh", "Rh", "Rh", "Rh", "Rh", "Ta", "Rh", "Rh", "Ta", "Rh", "Ta", "Ta", "O", "O", "O", "O", "O", "O", "O", "O", "O", "C", "C", "C", "C", "C", "C", "C", "C", "C", "C", "C", "C", "C", "C", "C", "C", "C", "C", "C", "C", "C", "C", "C", "C", "C", "C", "C", "C", "C", "C", "C", "C", "C", "C", "C", "C", "C", "C", "C", "C", "C", "C", "C", "C", "C", "C", "C", "C", "C", "C", "C", "C", "C", "C", "C", "C", "C", "C", "C", "C", "C", "C", "C", "C", "C", "C", "C", "C", "C", "C", "C", "C", "C", "C", "C", "C", "C", "C", "C", "C", "C", "C", "C", "C", "C", "C", "C", "C", "C", "C", "C", "C", "C", "C", "C", "C", "C", "C", "C", "C", "C", "C", "C", "C", "C", "C", "C", "C", "C", "C", "C", "C", "C", "C", "C", "C", "C", "C", "C", "C", "C", "C", "C", "C", "C", "C", "C", "C", "C", "C", "C", "C", "C", "C", "C", "C", "C", "C", "C", "C", "C", "C", "C", "C", "C", "C", "C", "C", "C", "C", "C", "C", "C", "O", "O", "O", "O", "O", "O", "O", "O", "O", "Ta", "Ta", "Rh", "Ta", "Rh", "Rh", "Ta", "Rh", "Rh", "Rh", "Rh", "Rh", "Rh", "Rh", "Rh", "Rh", "Rh", "Rh", "Rh", "Rh", "Ta", "Ta", "Ta", "Ta", "Rh", "Rh", "Rh", "Rh", "Rh", "Rh", "Rh", "Rh", "Rh", "Rh", "Rh", "Rh", "Ta", "Ta", "Ta", "Ta"], "cartesian_positions_angstrom": [[3.882, 3.749, -12.16], [0.117, -0.022, -12.132], [0.112, 3.762, -12.113], [5.764, 5.635, -12.107], [5.762, 1.866, -12.097], [2.017, 1.886, -12.04], [2.028, 5.622, -12.02], [3.88, -0.016, -12.009], [5.676, 3.769, -10.218], [0.086, 1.988, -10.282], [5.911, 7.512, -10.194], [1.865, 0.0, -10.129], [0.095, 5.503, -10.202], [2.153, 3.748, -10.074], [3.88, 5.831, -9.913], [3.933, 1.702, -9.895], [2.613, 2.35, -8.408], [2.474, 5.182, -8.43], [5.056, 2.447, -8.37], [7.48, 5.149, -8.31], [0.055, 2.458, -8.302], [4.886, 5.001, -8.306], [4.28, 7.522, -8.3], [6.444, -0.005, -7.871], [1.222, 0.038, -7.837], [5.127, 7.549, -7.204], [2.116, 5.06, -7.12], [0.413, 5.053, -7.071], [2.948, 2.496, -7.09], [0.025, 2.506, -7.064], [4.631, 2.509, -7.085], [5.014, 5.019, -7.07], [7.57, 7.561, -7.04], [2.346, 0.008, -7.01], [0.053, 3.774, -6.261], [2.526, 3.782, -6.282], [5.052, 6.29, -6.29], [5.003, 3.77, -6.259], [5.0, 1.248, -6.266], [2.464, 6.306, -6.244], [2.554, 1.247, -6.227], [0.005, 1.273, -6.209], [0.059, 6.295, -6.196], [6.298, 3.779, -5.379], [3.762, 6.293, -5.38], [6.274, 1.271, -5.351], [6.31, 6.287, -5.359], [1.283, 3.741, -5.334], [1.27, 1.277, -5.326], [3.767, 3.82, -5.336], [3.784, 1.201, -5.323], [1.266, 6.31, -5.277], [6.291, 5.033, -4.469], [6.292, 2.527, -4.468], [6.29, 0.001, -4.459], [3.775, 5.05, -4.456], [3.772, 2.512, -4.462], [1.264, 2.514, -4.444], [1.265, 5.029, -4.436], [3.776, 7.53, -4.448], [1.265, 0.008, -4.427], [0.0, 0.0, -3.561], [0.0, 2.518, -3.561], [0.0, 5.036, -3.561], [2.518, 0.0, -3.561], [2.518, 2.518, -3.561], [2.518, 5.036, -3.561], [5.036, 0.0, -3.561], [5.036, 2.518, -3.561], [5.036, 5.036, -3.561], [0.0, 1.259, -2.67], [0.0, 3.777, -2.67], [0.0, 6.294, -2.67], [2.518, 1.259, -2.67], [2.518, 3.777, -2.67], [2.518, 6.294, -2.67], [5.036, 1.259, -2.67], [5.036, 3.777, -2.67], [5.036, 6.294, -2.67], [1.259, 6.294, -1.78], [1.259, 1.259, -1.78], [1.259, 3.777, -1.78], [3.777, 6.294, -1.78], [3.777, 1.259, -1.78], [3.777, 3.777, -1.78], [6.294, 6.294, -1.78], [6.294, 1.259, -1.78], [6.294, 3.777, -1.78], [1.259, 7.553, -0.89], [1.259, 2.518, -0.89], [1.259, 5.036, -0.89], [3.777, 7.553, -0.89], [3.777, 2.518, -0.89], [3.777, 5.036, -0.89], [6.294, 7.553, -0.89], [6.294, 2.518, -0.89], [6.294, 5.036, -0.89], [2.518, 5.036, 0.0], [2.518, 0.0, 0.0], [2.518, 2.518, 0.0], [5.036, 5.036, 0.0], [5.036, 0.0, 0.0], [5.036, 2.518, 0.0], [7.553, 5.036, 0.0], [7.553, 0.0, 0.0], [7.553, 2.518, 0.0], [2.518, 6.294, 0.89], [2.518, 1.259, 0.89], [2.518, 3.777, 0.89], [5.036, 6.294, 0.89], [5.036, 1.259, 0.89], [5.036, 3.777, 0.89], [7.553, 6.294, 0.89], [7.553, 1.259, 0.89], [7.553, 3.777, 0.89], [3.777, 3.777, 1.78], [3.777, 6.294, 1.78], [3.777, 1.259, 1.78], [6.294, 3.777, 1.78], [6.294, 6.294, 1.78], [6.294, 1.259, 1.78], [1.259, 3.777, 1.78], [1.259, 6.294, 1.78], [1.259, 1.259, 1.78], [3.777, 5.036, 2.67], [3.777, 7.553, 2.67], [3.777, 2.518, 2.67], [6.294, 5.036, 2.67], [6.294, 7.553, 2.67], [6.294, 2.518, 2.67], [1.259, 5.036, 2.67], [1.259, 7.553, 2.67], [1.259, 2.518, 2.67], [5.036, 2.518, 3.561], [5.036, 5.036, 3.561], [5.036, 0.0, 3.561], [7.553, 2.518, 3.561], [7.553, 5.036, 3.561], [7.553, 0.0, 3.561], [2.518, 2.518, 3.561], [2.518, 5.036, 3.561], [2.518, 0.0, 3.561], [0.018, 6.301, 4.431], [2.517, 6.298, 4.443], [7.538, 1.259, 4.454], [5.024, 6.299, 4.442], [2.512, 1.255, 4.466], [5.048, 1.258, 4.461], [7.556, 3.771, 4.463], [2.518, 3.775, 4.47], [5.028, 3.774, 4.472], [6.314, 6.3, 5.275], [1.206, 1.26, 5.337], [1.287, 6.304, 5.335], [3.737, 6.316, 5.344], [3.818, 1.247, 5.346], [1.269, 3.755, 5.362], [6.284, 3.788, 5.358], [6.295, 1.246, 5.382], [3.772, 3.777, 5.384], [6.292, 5.092, 6.192], [1.272, 5.038, 6.218], [1.248, 0.03, 6.242], [6.309, 7.498, 6.244], [1.244, 2.482, 6.274], [6.297, 2.535, 6.292], [3.775, 2.484, 6.268], [3.784, 0.004, 6.29], [3.778, 5.084, 6.27], [0.005, 7.377, 7.018], [7.555, 5.05, 7.041], [5.028, 2.496, 7.071], [2.509, 2.108, 7.082], [2.508, 5.058, 7.067], [2.501, 0.426, 7.097], [5.058, 5.448, 7.074], [5.065, 7.15, 7.12], [-0.006, 2.604, 7.209], [0.036, 6.252, 7.843], [7.558, 3.922, 7.871], [7.528, 1.758, 8.303], [5.014, 2.369, 8.306], [2.465, 5.086, 8.305], [2.444, 2.534, 8.366], [5.153, 4.961, 8.314], [5.191, -0.046, 8.43], [2.352, 0.086, 8.413], [1.714, 1.411, 9.898], [5.843, 1.355, 9.912], [3.757, 7.18, 10.079], [5.514, 5.127, 10.204], [0.011, 6.897, 10.134], [7.522, 3.385, 10.198], [1.998, 5.115, 10.286], [3.78, 3.153, 10.222], [-0.006, 1.357, 12.014], [5.633, 7.058, 12.024], [1.896, 7.046, 12.045], [1.876, 3.239, 12.102], [5.646, 3.241, 12.111], [3.774, 5.141, 12.116], [-0.011, 5.146, 12.134], [3.759, 1.358, 12.164], [3.772, 7.01, 14.08], [3.76, 3.255, 14.092], [-0.018, 7.055, 14.052], [-0.006, 3.221, 14.073], [1.852, 5.148, 14.07], [1.898, 1.349, 14.089], [5.68, 5.13, 14.082], [5.637, 1.364, 14.072], [1.874, 7.026, 16.048], [1.878, 3.248, 16.054], [5.655, 7.028, 16.04], [5.657, 3.246, 16.036], [3.767, 5.133, 16.041], [3.769, 1.361, 16.049], [-0.011, 5.137, 16.035], [-0.013, 1.362, 16.053], [3.752, 7.031, 18.01], [3.796, 3.241, 18.037], [-0.004, 7.018, 17.997], [-0.038, 3.253, 18.016], [1.889, 5.111, 18.019], [1.872, 1.386, 18.006], [5.644, 5.157, 18.0], [5.658, 1.343, 18.016]]}}], "notes_on_the_results": {"notes": ["the search could add or remove atoms at the chemical potentials given, as if from a reservoir, and the interface energy includes what that gained; had the two crystals been their only source, with pure elements left over, the same cells would give −0.15 J/m², or less if those elements reacted in turn"]}, "run_times": ["structure search with the learned potential PET-MAD, 2 runs (128 to 227 atoms): 870 to 1,658 s each on 16 vCPUs (AMD EPYC, Intel Xeon).", "r²SCAN relaxation in our DFT code (227 atoms): 683 s on 16 vCPUs (Intel Xeon).", "r²SCAN single point in our DFT code (227 atoms): 1,538 s on 16 vCPUs (Intel Xeon)."]}